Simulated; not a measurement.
{"formula": "Y2MgS4", "space_group": "Fd-3m", "property": "Bader charges", "method": {"name": "r²SCAN, with Bader's analysis of the density", "program": "our DFT code", "known_error": "In our tests on over 100 crystals, our DFT code's and VASP's mean charges of an element differed by 0.01 e in the median, and by about 0.3 e at most, in perchlorates, where our DFT code's match a calculation with all the electrons."}, "notes": ["A Bader charge is not an oxidation state: in a salt it's usually smaller, and in an alloy it also counts how the atoms share the space.", "Our own script averages the atoms' charges, and gives any maximum of the density on a bond between two like atoms of a non-metal or metalloid to those atoms.", "The remaining notes are on the crystal's structure and ground state.", "The gap in r²SCAN is typically 20 to 30% too narrow, by our tests."], "structure": {"origin_choice": 2, "cell": {"a": 11.141}, "sites": [["Y", "16c", 0, 0, 0], ["Mg", "8b", 0.375, 0.375, 0.375], ["S", "32e", 0.2456, 0.2456, 0.2456]], "relaxed_in": "r²SCAN", "starting_structure": "a calculated one from the Materials Project"}, "values": {"mean_charges_e": {"Y": 2.05, "Mg": 1.69, "S": -1.45}, "mean_basin_volumes_Å3": {"Y": 14.3, "Mg": 6.9, "S": 34.4}}, "ground_state": {"method": "r²SCAN", "program": "our DFT code", "energy_above_hull_meV_per_atom": 11, "magnetic_order": "none"}, "run_times": {"this_property": ["Our DFT code, r²SCAN single point with Bader charges (14 atoms, 5×5×5 k-mesh): 13 s on 4 vCPUs (AMD EPYC)."]}}